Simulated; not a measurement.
{"formula": "Sc6O5N", "space_group": "C2/m", "property": "orbital make-up of the electronic states", "method": {"name": "r²SCAN, with Löwdin's projections of the states", "program": "our DFT code", "known_error": "In our tests on 61 crystals, our DFT code and VASP agreed within 0.05 eV on a centre and 1 point on a share nine times in ten, but another choice of orbitals often changes a share by 10 to 60% of itself, and typically moves a centre by 0.1 eV, or by 0.3 for an early metal's d and 0.7 for a metal's p."}, "notes": ["Our DFT code projects the states on free atoms' orbitals, made orthogonal by Löwdin's method, and our own script averages over energy, so counts and shares are approximate.", "A shell's centre is the mean energy of the middle 80% of its filled states, over all its element's atoms, and its marks are the means around their 10% and 90% points. Its count includes its share of the bonds, so a formally empty shell has one too.", "What a shell has below the lowest energy that is counted, as in the 2s bands of N, O and F, is left out, so its count can be short.", "Energies are from the Fermi level, and states are counted down to −12 eV. A shell may have gaps between its marks, so its centre is a mean and needn't be a level. Weight in a distant band can pull a mark far out, and the centre too.", "Densities of states are of both spins, and are converged to about 5%, except beside narrow peaks and in dips. Those at the Fermi level are averaged over about 0.1 eV, so beside a steep edge they take in its tail.", "The rest of the states lies in shells that aren't named, such as most elements' outer s, or in no orbital, as between the atoms. Most metals' empty p shells aren't projected on, so their neighbours' counts and shares take in part of that weight.", "The d shell of Sc is wide enough to take in part of the neighbours' states, so its weight in the filled states and at the Fermi level can be too high."], "values": {"filled_shells": {"Sc 3d": {"electrons_per_atom": 1.7, "centre_eV": -4.08, "lower_mark_eV": -8.0, "upper_mark_eV": -0.3}, "O 2p": {"electrons_per_atom": 5.0, "centre_eV": -7.24, "lower_mark_eV": -8.3, "upper_mark_eV": -6.3}, "N 2p": {"electrons_per_atom": 4.2, "centre_eV": -5.19, "lower_mark_eV": -6.3, "upper_mark_eV": -5.0}}, "states_at_the_fermi_level_per_eV_per_atom": 0.33, "mean_states_per_eV_per_atom_in_ranges_from_the_fermi_level": {"−1.5 to 0 eV": 0.23, "−0.3 to 0 eV": 0.31, "0 to 0.3 eV": 0.37, "0 to 1.5 eV": 0.48}, "shares_at_the_fermi_level_percent": {"Sc 3d": 90, "O 2p": 7, "N 2p": 1, "the rest": 2}, "states_at_the_fermi_level_per_eV_per_atom_of_its_element": {"Sc 3d": 0.6, "O 2p": 0.055, "N 2p": 0.04}}, "structure": {"cell": {"a": 5.451, "b": 9.451, "c": 5.461, "beta": 109.42}, "sites": [["Sc", "4i", 0.2546, 0, 0.7417], ["Sc", "8j", 0.2435, 0.3378, 0.7425], ["O", "2a", 0, 0, 0], ["O", "4g", 0, 0.3321, 0], ["O", "4h", 0, 0.1673, 0.5], ["N", "2d", 0, 0.5, 0.5]], "relaxed_in": "r²SCAN", "starting_structure": "a calculated one from the Alexandria database"}, "ground_state": {"method": "r²SCAN", "program": "our DFT code", "energy_above_hull_meV_per_atom": 46, "magnetic_order": "none"}, "notes_on_the_results": {"notes": ["Within 1.5 eV of the Fermi level the density of states, per eV and atom and averaged over about 0.1 eV, is highest (0.66) at the upper end of that range. Within 1.5 eV of the Fermi level it is lowest (0.13) at the lower end of that range."]}, "run_times": {"this_property": ["Our DFT code, r²SCAN single point with density of states (12 atoms, 448 k-points, 2,925-point k-mesh for the density of states): 36 s on 16 vCPUs (AMD EPYC)."]}}